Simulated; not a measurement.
{"formula": "Al2GeTe", "space_group": "I-42d", "property": "spin–orbit splittings at the band edges", "method": {"name": "r²SCAN with spin–orbit coupling", "program": "dft", "known_error": "In our tests on 11 semiconductors with no atom heavier than tellurium, r²SCAN's split-off energies were typically 5% under the measured ones (in Carrier and Wei, arXiv:cond-mat/0403409), while its gaps are usually too narrow, and its spin splittings have had only one test against measurement (Sakano et al., arXiv:1205.3005)."}, "notes": ["The bands, and so the gap, were made self-consistent with spin–orbit coupling, with no atom moved.", "The remaining notes are on the crystal's structure and ground state.", "The gap in r²SCAN+rVV10 is typically 20 to 30% too narrow, by our tests.", "With spin–orbit coupling a gap in r²SCAN+rVV10 is usually too narrow, so it needn't be nearer the real one than the gap without."], "structure": {"cell": {"a": 5.963, "c": 11.924}, "sites": [["Al", "8d", 0.207, 0.25, 0.125], ["Ge", "4a", 0, 0, 0], ["Te", "4b", 0, 0, 0.5]], "relaxed_in": "r²SCAN+rVV10", "starting_structure": "a calculated one from the Alexandria database"}, "values": {"r²SCAN_gap_without_the_coupling_eV": 1.35, "r²SCAN_gap_with_the_coupling_eV": 1.2, "valence_top_at": "Γ", "conduction_bottom_at": "Γ", "valence_split_off_energy_eV": 0.45, "valence_spin_splitting_meV": 0, "valence_spin_splitting_coefficient_α_eV_Å": "under 0.05", "conduction_spin_splitting_meV": 0, "conduction_spin_splitting_coefficient_α_eV_Å": "under 0.05"}, "ground_state": {"method": "r²SCAN+rVV10", "program": "dft", "energy_above_hull_meV_per_atom": 0, "magnetic_order": "none"}, "notes_on_the_results": {"notes": ["Without the coupling, the valence edge at Γ has three levels within 145 meV. With it, the second pair of levels there lies 87 meV lower than the first, and the third 508 meV lower. That fits one threefold level which the crystal field has split, with a split-off energy of 447 meV, though the levels' orbitals weren't examined.", "Without the coupling, the conduction edge isn't a threefold level that lies clear of the other bands, so it gets no split-off energy.", "Spins at the valence edge: the band's two branches lie within 1 meV of each other. Near Γ they have no splitting that is linear in k, or one with a coefficient under 0.05 eV Å.", "Spins at the conduction edge: the band's two branches lie within 1 meV of each other. Near Γ they have no splitting that is linear in k, or one with a coefficient under 0.05 eV Å."]}, "run_times": {"this_property": ["r²SCAN single point, 2 runs (8 atoms): 4 s (75 k-points) and 7 s (200 k-points) on 4 vCPUs (Intel Xeon 6975P-C).", "r²SCAN single point with band energies, 2 runs (8 atoms, 75 k-points): 8 s (bands at 23 k-points) and 28 s (bands at 49 k-points) on 4 vCPUs (Intel Xeon).", "r²SCAN+SOC single point with band energies (8 atoms, 75 k-points, with a search for the band edges over many further k-points): 16 s on 16 vCPUs (AMD EPYC).", "Together these used 7.4 vCPU-minutes."]}}